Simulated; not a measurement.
{"material": "amorphous Ti₈₄Te₁₆ oxide", "nominal_atomic_percent": {"O": 66.67, "Te": 5.33, "Ti": 28.0}, "how_its_cells_were_made": "The learned potential PET-MAD-S 1.6 cooled 6 melts of about 100 atoms (starting temperature 2900 to 3200 K) at 63 to 71 K/ps, with its pressure corrected to DFT's, to 45% of their starting temperature, and then to 300 K in a few ps. VASP, in r²SCAN+rVV10 without spin, then relaxed each glass's atoms and volume at 0 K. Springs kept the hot anions from pairing. So fast a quench leaves more disorder than a real glass has, and the composition may really crystallise or unmix.", "cell": "Number 5 of 6. One cell's values scatter about the glass's.", "atoms_in_the_cell": {"O": 68, "Te": 6, "Ti": 28}, "structure": {"method": "A learned potential's quench, last relaxed in r²SCAN+rVV10 by our DFT code.", "cubic_cell_side_angstrom": 10.718, "positions_angstrom": {"O": [[7.81, 5.99, 4.79], [9.45, 8.38, 0.25], [3.07, 6.44, 3.74], [2.15, 2.13, 10.61], [5.58, 6.8, 3.15], [5.92, 5.84, 8.5], [8.82, 10.07, 5.84], [0.46, 5.06, 8.26], [1.85, 5.99, 5.77], [8.7, 2.57, 4.89], [1.96, 10.41, 9.53], [4.61, 9.83, 0.18], [5.08, 3.8, 10.32], [9.92, 7.35, 7.06], [8.41, 3.62, 9.59], [1.44, 8.38, 6.15], [2.48, 4.58, 10.11], [8.12, 9.29, 8.18], [6.84, 0.77, 5.07], [8.83, 2.22, 0.96], [7.35, 5.18, 0.42], [1.82, 7.22, 0.87], [10.59, 10.02, 7.85], [0.21, 3.62, 0.49], [8.07, 1.44, 7.72], [6.38, 7.71, 0.24], [0.23, 0.53, 1.49], [5.66, 5.25, 5.77], [8.53, 6.99, 2.26], [7.1, 7.5, 6.71], [4.31, 1.12, 8.97], [3.67, 4.28, 7.21], [4.48, 7.31, 5.92], [10.69, 8.96, 2.21], [9.86, 5.86, 0.39], [8.97, 4.28, 2.56], [6.27, 3.25, 8.01], [6.84, 1.25, 9.9], [3.58, 9.15, 7.94], [10.63, 1.47, 6.41], [0.12, 2.35, 3.32], [2.45, 8.74, 3.42], [8.67, 0.38, 2.99], [8.53, 7.0, 9.15], [6.88, 2.55, 3.07], [2.72, 0.06, 1.58], [2.36, 0.82, 3.83], [4.42, 1.84, 0.98], [0.36, 10.37, 4.46], [3.87, 9.64, 5.29], [2.31, 0.69, 6.76], [0.41, 6.19, 2.9], [4.45, 2.52, 4.01], [1.91, 3.04, 5.38], [6.73, 8.87, 4.62], [9.82, 7.78, 4.5], [5.89, 10.36, 7.37], [9.21, 10.58, 10.23], [2.51, 2.95, 2.19], [7.31, 9.85, 1.49], [4.0, 5.1, 1.66], [0.8, 7.92, 8.95], [2.84, 6.72, 8.14], [4.7, 1.7, 6.5], [5.24, 0.08, 3.0], [10.5, 1.89, 9.16], [1.87, 2.61, 8.16], [10.34, 4.94, 4.91]], "Te": [[6.11, 2.62, 4.85], [3.94, 6.9, 2.12], [6.41, 9.56, 10.52], [8.39, 6.27, 7.44], [1.39, 4.96, 4.2], [2.63, 8.38, 9.38]], "Ti": [[3.05, 2.66, 6.76], [9.43, 10.15, 1.39], [4.62, 5.8, 7.15], [9.62, 8.96, 9.07], [8.67, 1.73, 9.8], [3.54, 3.65, 0.6], [0.91, 0.77, 8.17], [3.43, 0.68, 10.51], [3.98, 10.52, 6.79], [1.08, 3.71, 9.43], [8.72, 2.41, 3.02], [6.03, 1.5, 8.25], [6.48, 4.38, 9.48], [10.43, 8.96, 5.57], [6.14, 6.85, 4.87], [8.84, 1.24, 6.13], [0.17, 7.2, 1.35], [7.21, 9.4, 6.55], [0.94, 1.53, 4.77], [6.88, 10.32, 3.46], [1.1, 6.55, 7.46], [2.91, 8.01, 5.1], [0.98, 2.25, 1.45], [8.07, 6.9, 0.52], [1.46, 10.07, 2.81], [3.86, 1.29, 2.68], [9.02, 4.21, 0.66], [9.24, 6.02, 3.74]]}}, "density": {"method": "The volume that VASP's r²SCAN+rVV10 gave after the learned potential's quench.", "known_error": "It was 4% from the measured density (root mean square) in 45 oxide glasses and dense films.", "g_per_cm3": 4.31}, "thermal_conductivity": {"method": "Calculated by the harmonic theory of Allen and Feldman, in r²SCAN+rVV10 without spin, by our plane-wave PAW DFT code. That relaxed the cell's atoms again at its volume, to 0.003 eV/Å, and found its force constants by perturbation theory, at 500 eV and Γ. They were interpolated to 4×4×4 wavevectors, with the long-ranged forces of the Born charges. A mode's diffusivity sums its couplings to the others by the heat flux, and we gave that sum's delta function a Gaussian's standard deviation of 1.2 meV, which is four spacings of the lower half of the modes. The modes have Bose–Einstein statistics, and the structure is frozen at every temperature. Anharmonicity, the long free paths of sound waves, any electrons' heat and a film's interfaces are left out.", "known_error": "It usually reads low, and it failed its check on films. For about 55 bulk oxide glasses at room temperature, it gave a median 0.8 of the measured value, and 0.65 to 1.1 for eight in ten. About a quarter of those were measured as diffusivities, which we multiplied by our own heat capacities. For 19 oxide and nitride films the median was 0.8 too, but that range was 0.5 to 1.6, and it predicted the changes between one laboratory's films no better than assuming none. In–Zn and In–Ga–Zn oxides read 0.45 to 0.75, and no oxide of Hf or Zr could be checked. Other temperatures are nearly unchecked, and the cold values can be much lower still, as Si₃N₄'s was at 100 K.", "at_300_k_w_per_m_k": 1.01, "along_x_y_and_z_at_300_k_w_per_m_k": [1.05, 0.948, 1.03], "by_temperature_w_per_m_k": {"100 K": 0.45, "150 K": 0.658, "200 K": 0.814, "250 K": 0.927, "300 K": 1.01, "400 K": 1.12, "500 K": 1.18, "600 K": 1.21}}, "dielectric_response": {"method": "Perturbation theory in r²SCAN+rVV10 by our DFT code, on a shifted 2×2×2 mesh, with the ions' part from the harmonic modes at Γ. One soft mode can dominate that part in a cell.", "known_error": "These weren't themselves checked against measurements. In 356 oxide cells both constants were a median 2% above those of a method in VASP, whose static constant erred by about 25% against measured oxides. That one was 1.6 to 1.8 times too high for five of nine films with much La or Zr, and only 0.4 to 0.6 of the four highest measured constants, those of Nb₂O₅, SrTa₂O₆, LaLuO₃ and a bismuth borate.", "electronic_dielectric_constant": 5.45, "static_dielectric_constant": 31.5, "mean_born_charges_e": {"O": -2.61, "Te": 4.71, "Ti": 5.34}}, "run_times": ["r²SCAN+rVV10 relaxation, perturbation theory with a field and Allen–Feldman sums in our DFT code (102 atoms): 549 s on 16 vCPUs (AMD EPYC)."]}